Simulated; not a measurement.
{"formula": "BaCuSb", "space_group": "P6_3/mmc", "property": "phonon-limited electrical resistivity", "method": {"name": "An attempt at harmonic phonons and their coupling to the electrons by linear response in r²SCAN, without spin–orbit coupling, and then at the Boltzmann equation, whose result our own script scales to the converged plasma energy", "program": "dft"}, "notes": ["The second relaxation and the linear response have no dispersion forces."], "caution": "Some of these results are doubtful; see the notes after them.", "structure": {"cell": {"a": 4.572, "c": 9.517}, "sites": [["Ba", "2a", 0, 0, 0], ["Cu", "2c", "1/3", "2/3", 0.25], ["Sb", "2d", "1/3", "2/3", 0.75]], "relaxed_in": "r²SCAN+rVV10", "starting_structure": "a calculated one from the Materials Project"}, "values": {"resistivity_300K_microohm_cm": null}, "ground_state": {"method": "r²SCAN+rVV10", "program": "dft", "energy_above_hull_meV_per_atom": 0, "magnetic_order": "none"}, "notes_on_the_results": {"notes": ["No value is given. It is a semimetal or a poor metal, with a plasma energy of 0.6 eV in r²SCAN, whose few carriers depend too much on the functional and the mesh.", "The run's numbers follow all the same. They may be far off.", "The DFT code relaxed the crystal again in r²SCAN, where its volume is 1.8% larger. Linear response gave its harmonic phonons and their coupling to the electrons, on a mesh that stands for a supercell 14 Å wide. The electrons' smearing of 0.4 eV, with which the phonons were calculated, can hide a weak charge-density wave. For the sums over the Fermi surface, the phonons and their coupling were interpolated onto a much denser mesh.", "By the Boltzmann equation, phonons give a perfect crystal 130 μΩ cm at 300 K, as the inverse of its mean conductivity. It is 98.0 in the plane of a and b, and 382 along c.", "Carriers, in r²SCAN: a plasma energy of 0.62 eV, 0.06 states per eV per atom at the Fermi level, and a root mean square speed of 0.27 × 10⁶ m/s. The plasma energy is a root mean square over directions. It is 0.709 in the plane of a and b, and 0.383 along c.", "Scattering: λ = 0.04, and λ_tr = 0.05 with each collision counted by how much it turns the current. Half of λ_tr comes from phonons under 12.0 meV. The lifetime, by Drude's formula, is 97.9 fs.", "In μΩ cm, the resistivity is 1207 λ_tr over the square of the plasma energy in eV, times 0.98 for how fully 300 K excites the phonons, and times 0.82 for the rest: the current favours the states that scatter least, and the bands change within kT of the Fermi level. With only the temperature and the phonons' excitation changed, as in Ziman's formula, it rises by 0.345% per K at 300 K, and falls to 27 μΩ cm at 77 K, where that formula errs high. Half of the resistivity at 77 K comes from phonons under 9.4 meV.", "The mean free path, weighted by the current, is 42.5 nm. A square wire 8 nm wide along the best of three directions at right angles would have 408 μΩ cm, if its walls scatter every electron diffusely. Wires in other directions may differ: in our two tests on cubic metals, they gave up to 7% more in NiAl, and about twice as much in ReO₃.", "By Drude's formula, the resistivity is scaled from the plasma energy on the Fermi surface's mesh to the converged one. The mean free path isn't scaled, and its change with the mesh isn't given. With an eighth of the points on the mesh for the Fermi surface, the resistivity comes out 13% higher, and changes by up to 22% along single directions, and the wire's differs by under 1%. The density of states on the mesh for the Fermi surface is 14% below the converged one, so λ is probably about as much too low. The figure that is given for the states at the Fermi level is the converged one, and not the mesh's. The phonons' own mesh wasn't refined. At q = (0.5, 0, 0) and q = (0.5, 0, 0.5) in the reciprocal axes of the cell that is given, where a distortion would double the primitive cell, the phonons are merely interpolated, so an instability there could be missed.", "The remaining notes are on the crystal's structure and ground state.", "The ground state's bands, in r²SCAN+rVV10, touch or overlap only slightly, and that functional can close a real gap."], "on_the_method": {"known_error": "In our tests it gave 0.35 to 1.6 times the measured resistivities of 37 compounds, and typically 0.85 times. Those runs had passed the checks that this one failed."}}, "run_times": {"this_property": ["r²SCAN single point, 2 runs (6 atoms): 5 s (75 k-points) and 12 s (726 k-points) on 4 vCPUs (AMD EPYC).", "r²SCAN relaxation, 2 runs (6 atoms): 7 s (256 k-points, 2 steps) and 8 s (147 k-points, 4 steps) on 4 vCPUs (AMD EPYC).", "r²SCAN DFPT electron–phonon coupling with its ground state, Boltzmann resistivity and Eliashberg equations (6 atoms, 144 k-points, 18-point q-mesh, 3,888-point fine k- and q-mesh): 45 min on 16 vCPUs (AMD EPYC).", "Together these used 12 vCPU-hours."]}}